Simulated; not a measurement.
{"series": "F, at the vacancy that O160 leaves in a stack of amorphous HfO₂ on monolayer MoS₂, and in stacks of the same bonding, by the sheet's metal", "what_changes": "the sheet's metal", "about": "These values are gathered from the members' own records, and the series may have further members that aren't given here. A pair of members is compared in the methods that have both. The methods disagree on it if two put it in opposite orders, each by more than any stated margin, and it's otherwise too close to tell if one is within that margin. Signs are counted likewise. A percentage is null where the mean size is within the margin. Agreement between methods doesn't show that they're right.", "quantities": [{"quantity": "the binding energy against the free atoms or radicals, in eV, with the Fermi level at mid-gap in the material that each member names", "methods_and_checks": [{"for": ["Mo: a vacancy of O, with monolayer MoS₂"], "about": "Plane-wave PAW DFT, with waves that fade out about a cutoff of 510 eV and end at 561, the one k-point (¼, ¼, ¼) and 0.01 eV of Gaussian smearing. The meta-GGA r²SCAN and the screened hybrid HSE06 each relaxed all the atoms, at a fixed lattice. In this stack r²SCAN has rVV10 and HSE06 has D3(BJ), and the others have no dispersion. In the model that corrects for periodic images, the sheet has its bulk crystal's permittivities over one layer's spacing, and a further 0.6 Å of vacuum, with smoothed edges, parts it from the insulator on each side. That width was fitted to the far atoms' potentials in 58 charged states of such stacks with glasses, and in five with h-BN. The learned potential PET-MAD proposed the forms. Each defect is in its lowest held charge, and a group such as OH is whole unless a note says otherwise. A layer's band edges are calculated apart, in the same functional on a k-mesh, and lined up by the potential at its inner atoms. They are the bulk material's, and lack a thin layer's confinement, though a monolayer's are those of the lone sheet. A crystal's have r²SCAN's shift from spin–orbit coupling, which nothing else has, and a glass's lie in the tails of its bands. Against 10 measured activation energies of H₂'s reaction with dangling bonds and of the H's loss, with zero-point terms, HSE06 was 0.35 eV off on average (16% of their size). That missed our marks, but beat predicting no change between like cases. The others' mean misses were: HISS 0.36 eV (17%), r²SCAN 0.39 eV (18%). At the Si and Ge of a channel, its barriers counted from H₂ in the gas were on average 0.33 eV too low (21%), and its energies to free an H atom 0.48 eV too high (18%). Some of the measured barriers count from H₂ dissolved in the oxide, which could move that first error by 0.1 eV (6%) either way. Those are all in Si, SiGe, SiC or SiO₂, and no other material's, passivant's or step's energy was checked. r²SCAN's anharmonic X–H stretches were on average 2.6% from 12 measured ones, some of them on free surfaces. That failed our check, as it did no better between like cases than predicting no change. Against 10 measured levels of dangling bonds at Si and SiC under SiO₂, HSE06 was 0.58 eV off on average (28% of the gap). That failed our check, as it did no better between like cases than predicting no change. On Si its +1/0 levels were on average 0.31 eV too low (28%), and its 0/−1 levels 0.13 eV too high (12%). On SiC those of a C adatom over a second-layer C, which may not be the measured centre, were 2.01 eV too high (62%). Against 46 measured levels of main-group defects in bulk crystals, placed in the middle of such stacks' channels, HSE06 gave a value for 43, and was 0.13 eV off on average (7% of the gap). That missed our marks, but beat predicting no change between like cases. Against 24 measured levels of transition metals placed likewise, HSE06 was 0.18 eV off on average (13% of the gap). That passed our check. Against 9 measured levels in insulators, which are less surely assigned, HSE06 gave a value for 7, and was 0.54 eV off on average (8% of the insulator's calculated gap), mostly too low. That missed our marks, but beat predicting no change between like cases. Against 36 measured valence offsets at insulators, HSE06 was 0.73 eV off on average (36% of their size), mostly too low. That missed our marks, but beat predicting no change between like cases. HSE06's isotropic hyperfine couplings were a median of 22% from 9 measured ones. That missed our marks, but beat predicting no change between like cases."}, {"for": ["W: a vacancy of O, with monolayer WS₂"], "about": "Plane-wave PAW DFT, with waves that fade out about a cutoff of 510 eV and end at 561, the one k-point (¼, ¼, ¼) and 0.01 eV of Gaussian smearing. The meta-GGA r²SCAN and the screened hybrid HSE06 each relaxed all the atoms, at a fixed lattice. In this stack r²SCAN has rVV10 and HSE06 has D3(BJ), and the others have no dispersion. In the model that corrects for periodic images, the sheet has its bulk crystal's permittivities over one layer's spacing, and a further 0.6 Å of vacuum, with smoothed edges, parts it from the insulator on each side. That width was fitted to the far atoms' potentials in 58 charged states of such stacks with glasses, and in five with h-BN. The learned potential PET-MAD proposed the forms. Each defect is in its lowest held charge, and a group such as OH is whole unless a note says otherwise. A layer's band edges are calculated apart, in the same functional on a k-mesh, and lined up by the potential at its inner atoms. They are the bulk material's, and lack a thin layer's confinement, though a monolayer's are those of the lone sheet. A crystal's have r²SCAN's shift from spin–orbit coupling, which nothing else has, and a glass's lie in the tails of its bands. Against 10 measured activation energies of H₂'s reaction with dangling bonds and of the H's loss, with zero-point terms, HSE06 was 0.35 eV off on average (16% of their size). That missed our marks, but beat predicting no change between like cases. The others' mean misses were: HISS 0.36 eV (17%), r²SCAN 0.39 eV (18%). At the Si and Ge of a channel, its barriers counted from H₂ in the gas were on average 0.33 eV too low (21%), and its energies to free an H atom 0.48 eV too high (18%). Some of the measured barriers count from H₂ dissolved in the oxide, which could move that first error by 0.1 eV (6%) either way. Those are all in Si, SiGe, SiC or SiO₂, and no other material's, passivant's or step's energy was checked. r²SCAN's anharmonic X–H stretches were on average 2.6% from 12 measured ones, some of them on free surfaces. That failed our check, as it did no better between like cases than predicting no change. Against 10 measured levels of dangling bonds at Si and SiC under SiO₂, HSE06 was 0.58 eV off on average (28% of the gap). That failed our check, as it did no better between like cases than predicting no change. On Si its +1/0 levels were on average 0.31 eV too low (28%), and its 0/−1 levels 0.13 eV too high (12%). On SiC those of a C adatom over a second-layer C, which may not be the measured centre, were 2.01 eV too high (62%). Against 46 measured levels of main-group defects in bulk crystals, placed in the middle of such stacks' channels, HSE06 gave a value for 43, and was 0.13 eV off on average (7% of the gap). That missed our marks, but beat predicting no change between like cases. Against 24 measured levels of transition metals placed likewise, HSE06 was 0.18 eV off on average (13% of the gap). That passed our check. Against 9 measured levels in insulators, which are less surely assigned, HSE06 gave a value for 7, and was 0.54 eV off on average (8% of the insulator's calculated gap), mostly too low. That missed our marks, but beat predicting no change between like cases. Against 36 measured valence offsets at insulators, HSE06 was 0.73 eV off on average (36% of their size), mostly too low. That missed our marks, but beat predicting no change between like cases. HSE06's isotropic hyperfine couplings were a median of 22% from 9 measured ones. That missed our marks, but beat predicting no change between like cases."}], "members": [{"member": "Mo: a vacancy of O, with monolayer MoS₂", "note": "At mid-gap HSE06 has the charge +2 when bare, and +1 with the passivant. Bare: In HSE06's charge +2 every held start rebonded, so that the defect left the site at which it was made, or spread into the glass. A level to a charge that stayed includes that rearrangement, which needn't be undone when the carrier returns. Bare: In HSE06's charge 0 a neighbouring S has moved into the vacant site and left its own, which makes another defect. So a level between such a charge and another joins two different defects. Bare: In HSE06's charge 0 the whole sheet has slid along the film, as only so small a cell allows. That is in its energy.", "HSE06": 4.27, "HISS": 4.14, "r²SCAN": 4.71}, {"member": "W: a vacancy of O, with monolayer WS₂", "note": "At mid-gap HSE06 has the charge +2 when bare, and +1 with the passivant. Bare: In HSE06's charge +2 every held start rebonded, so that the defect left the site at which it was made, or spread into the glass. A level to a charge that stayed includes that rearrangement, which needn't be undone when the carrier returns.", "HSE06": 4.68, "HISS": 4.6, "r²SCAN": 5.07}], "agreement": {"margin": 0.05, "all methods": {"on_each_member's_sign": {"agree": 2, "disagree": 0}, "on_each_pair's_order": {"agree": 1, "disagree": 0}}, "HISS against HSE06": {"on_each_member's_sign": {"agree": 2, "disagree": 0}, "on_each_pair's_order": {"agree": 1, "disagree": 0}, "mean_difference": -0.105, "mean_absolute_difference_as_percent_of_the_mean_size": 2.3, "mean_absolute_difference_in_changes_between_members_as_percent_of_their_mean_size": 12.2}, "r²SCAN against HSE06": {"on_each_member's_sign": {"agree": 2, "disagree": 0}, "on_each_pair's_order": {"agree": 1, "disagree": 0}, "mean_difference": 0.415, "mean_absolute_difference_as_percent_of_the_mean_size": 9.3, "mean_absolute_difference_in_changes_between_members_as_percent_of_their_mean_size": 12.2}}}, {"quantity": "the energy that passivation takes up, in eV, with atoms exchanged with their elements and the Fermi level at mid-gap in the material that each member names", "methods_and_checks": [{"for": ["Mo: a vacancy of O, with monolayer MoS₂"], "about": "Plane-wave PAW DFT, with waves that fade out about a cutoff of 510 eV and end at 561, the one k-point (¼, ¼, ¼) and 0.01 eV of Gaussian smearing. The meta-GGA r²SCAN and the screened hybrid HSE06 each relaxed all the atoms, at a fixed lattice. In this stack r²SCAN has rVV10 and HSE06 has D3(BJ), and the others have no dispersion. In the model that corrects for periodic images, the sheet has its bulk crystal's permittivities over one layer's spacing, and a further 0.6 Å of vacuum, with smoothed edges, parts it from the insulator on each side. That width was fitted to the far atoms' potentials in 58 charged states of such stacks with glasses, and in five with h-BN. The learned potential PET-MAD proposed the forms. Each defect is in its lowest held charge, and a group such as OH is whole unless a note says otherwise. A layer's band edges are calculated apart, in the same functional on a k-mesh, and lined up by the potential at its inner atoms. They are the bulk material's, and lack a thin layer's confinement, though a monolayer's are those of the lone sheet. A crystal's have r²SCAN's shift from spin–orbit coupling, which nothing else has, and a glass's lie in the tails of its bands. Against 10 measured activation energies of H₂'s reaction with dangling bonds and of the H's loss, with zero-point terms, HSE06 was 0.35 eV off on average (16% of their size). That missed our marks, but beat predicting no change between like cases. The others' mean misses were: HISS 0.36 eV (17%), r²SCAN 0.39 eV (18%). At the Si and Ge of a channel, its barriers counted from H₂ in the gas were on average 0.33 eV too low (21%), and its energies to free an H atom 0.48 eV too high (18%). Some of the measured barriers count from H₂ dissolved in the oxide, which could move that first error by 0.1 eV (6%) either way. Those are all in Si, SiGe, SiC or SiO₂, and no other material's, passivant's or step's energy was checked. r²SCAN's anharmonic X–H stretches were on average 2.6% from 12 measured ones, some of them on free surfaces. That failed our check, as it did no better between like cases than predicting no change. Against 10 measured levels of dangling bonds at Si and SiC under SiO₂, HSE06 was 0.58 eV off on average (28% of the gap). That failed our check, as it did no better between like cases than predicting no change. On Si its +1/0 levels were on average 0.31 eV too low (28%), and its 0/−1 levels 0.13 eV too high (12%). On SiC those of a C adatom over a second-layer C, which may not be the measured centre, were 2.01 eV too high (62%). Against 46 measured levels of main-group defects in bulk crystals, placed in the middle of such stacks' channels, HSE06 gave a value for 43, and was 0.13 eV off on average (7% of the gap). That missed our marks, but beat predicting no change between like cases. Against 24 measured levels of transition metals placed likewise, HSE06 was 0.18 eV off on average (13% of the gap). That passed our check. Against 9 measured levels in insulators, which are less surely assigned, HSE06 gave a value for 7, and was 0.54 eV off on average (8% of the insulator's calculated gap), mostly too low. That missed our marks, but beat predicting no change between like cases. Against 36 measured valence offsets at insulators, HSE06 was 0.73 eV off on average (36% of their size), mostly too low. That missed our marks, but beat predicting no change between like cases. HSE06's isotropic hyperfine couplings were a median of 22% from 9 measured ones. That missed our marks, but beat predicting no change between like cases."}, {"for": ["W: a vacancy of O, with monolayer WS₂"], "about": "Plane-wave PAW DFT, with waves that fade out about a cutoff of 510 eV and end at 561, the one k-point (¼, ¼, ¼) and 0.01 eV of Gaussian smearing. The meta-GGA r²SCAN and the screened hybrid HSE06 each relaxed all the atoms, at a fixed lattice. In this stack r²SCAN has rVV10 and HSE06 has D3(BJ), and the others have no dispersion. In the model that corrects for periodic images, the sheet has its bulk crystal's permittivities over one layer's spacing, and a further 0.6 Å of vacuum, with smoothed edges, parts it from the insulator on each side. That width was fitted to the far atoms' potentials in 58 charged states of such stacks with glasses, and in five with h-BN. The learned potential PET-MAD proposed the forms. Each defect is in its lowest held charge, and a group such as OH is whole unless a note says otherwise. A layer's band edges are calculated apart, in the same functional on a k-mesh, and lined up by the potential at its inner atoms. They are the bulk material's, and lack a thin layer's confinement, though a monolayer's are those of the lone sheet. A crystal's have r²SCAN's shift from spin–orbit coupling, which nothing else has, and a glass's lie in the tails of its bands. Against 10 measured activation energies of H₂'s reaction with dangling bonds and of the H's loss, with zero-point terms, HSE06 was 0.35 eV off on average (16% of their size). That missed our marks, but beat predicting no change between like cases. The others' mean misses were: HISS 0.36 eV (17%), r²SCAN 0.39 eV (18%). At the Si and Ge of a channel, its barriers counted from H₂ in the gas were on average 0.33 eV too low (21%), and its energies to free an H atom 0.48 eV too high (18%). Some of the measured barriers count from H₂ dissolved in the oxide, which could move that first error by 0.1 eV (6%) either way. Those are all in Si, SiGe, SiC or SiO₂, and no other material's, passivant's or step's energy was checked. r²SCAN's anharmonic X–H stretches were on average 2.6% from 12 measured ones, some of them on free surfaces. That failed our check, as it did no better between like cases than predicting no change. Against 10 measured levels of dangling bonds at Si and SiC under SiO₂, HSE06 was 0.58 eV off on average (28% of the gap). That failed our check, as it did no better between like cases than predicting no change. On Si its +1/0 levels were on average 0.31 eV too low (28%), and its 0/−1 levels 0.13 eV too high (12%). On SiC those of a C adatom over a second-layer C, which may not be the measured centre, were 2.01 eV too high (62%). Against 46 measured levels of main-group defects in bulk crystals, placed in the middle of such stacks' channels, HSE06 gave a value for 43, and was 0.13 eV off on average (7% of the gap). That missed our marks, but beat predicting no change between like cases. Against 24 measured levels of transition metals placed likewise, HSE06 was 0.18 eV off on average (13% of the gap). That passed our check. Against 9 measured levels in insulators, which are less surely assigned, HSE06 gave a value for 7, and was 0.54 eV off on average (8% of the insulator's calculated gap), mostly too low. That missed our marks, but beat predicting no change between like cases. Against 36 measured valence offsets at insulators, HSE06 was 0.73 eV off on average (36% of their size), mostly too low. That missed our marks, but beat predicting no change between like cases. HSE06's isotropic hyperfine couplings were a median of 22% from 9 measured ones. That missed our marks, but beat predicting no change between like cases."}], "members": [{"member": "Mo: a vacancy of O, with monolayer MoS₂", "note": "At mid-gap HSE06 has the charge +2 when bare, and +1 with the passivant. Bare: In HSE06's charge +2 every held start rebonded, so that the defect left the site at which it was made, or spread into the glass. A level to a charge that stayed includes that rearrangement, which needn't be undone when the carrier returns. Bare: In HSE06's charge 0 a neighbouring S has moved into the vacant site and left its own, which makes another defect. So a level between such a charge and another joins two different defects. Bare: In HSE06's charge 0 the whole sheet has slid along the film, as only so small a cell allows. That is in its energy.", "HSE06": -3.49, "HISS": -3.5, "r²SCAN": -3.85}, {"member": "W: a vacancy of O, with monolayer WS₂", "note": "At mid-gap HSE06 has the charge +2 when bare, and +1 with the passivant. Bare: In HSE06's charge +2 every held start rebonded, so that the defect left the site at which it was made, or spread into the glass. A level to a charge that stayed includes that rearrangement, which needn't be undone when the carrier returns.", "HSE06": -3.9, "HISS": -3.95, "r²SCAN": -4.21}], "agreement": {"margin": 0.05, "all methods": {"on_each_member's_sign": {"agree": 2, "disagree": 0}, "on_each_pair's_order": {"agree": 1, "disagree": 0}}, "HISS against HSE06": {"on_each_member's_sign": {"agree": 2, "disagree": 0}, "on_each_pair's_order": {"agree": 1, "disagree": 0}, "mean_difference": -0.03, "mean_absolute_difference_as_percent_of_the_mean_size": 0.8, "mean_absolute_difference_in_changes_between_members_as_percent_of_their_mean_size": 9.8}, "r²SCAN against HSE06": {"on_each_member's_sign": {"agree": 2, "disagree": 0}, "on_each_pair's_order": {"agree": 1, "disagree": 0}, "mean_difference": -0.335, "mean_absolute_difference_as_percent_of_the_mean_size": 9.1, "mean_absolute_difference_in_changes_between_members_as_percent_of_their_mean_size": 12.2}}}]}